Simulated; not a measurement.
{"series": "the reactions of one O vacancy (at O71, a vacancy of O) in a stack of amorphous Al₂O₃ on amorphous InGaZn₄O₇, by the reagent", "what_changes": "the reagent", "about": "These values are gathered from the members' own records, and the series may have further members that aren't given here. A pair of members is compared in the methods that have both. The methods disagree on it if two put it in opposite orders, each by more than any stated margin, and it's otherwise too close to tell if one is within that margin. Signs are counted likewise. A percentage is null where the mean size is within the margin. Agreement between methods doesn't show that they're right.", "quantities": [{"quantity": "the barrier from the start, in eV", "methods_and_checks": [{"for": ["H that leaves", "a proton that strips its H"], "about": "Plane-wave PAW DFT, with waves that fade out about a cutoff of 510 eV and end at 561, the one k-point (¼, ¼, ¼) and 0.01 eV of Gaussian smearing. A learned potential proposed each route, and r²SCAN and HSE06 each relaxed its ends and its elastic band, unless a member's note says otherwise. The other hybrids are single points on HSE06's path, and the other functionals on r²SCAN's. Each member has its own lowest route, so the partner atoms can differ, as well as what the series changes. A route has a start and an end. Each is this route's own local minimum, with the reactants or the products side by side, and their lowest form can lie well under it. Against 10 measured activation energies of H₂'s reaction with dangling bonds and of the H's loss, with zero-point terms, HSE06 was 0.35 eV off on average (16% of their size). That missed our marks, but beat predicting no change between like cases. The others' mean misses were: HISS 0.36 eV (17%), r²SCAN 0.39 eV (18%). At the Si and Ge of a channel, its barriers counted from H₂ in the gas were on average 0.33 eV too low (21%), and its energies to free an H atom 0.48 eV too high (18%). Some of the measured barriers count from H₂ dissolved in the oxide, which could move that first error by 0.1 eV (6%) either way. Those are all in Si, SiGe, SiC or SiO₂, and no other material's, passivant's or step's energy was checked."}, {"for": ["H₂"], "about": "Plane-wave PAW DFT, with waves that fade out about a cutoff of 510 eV and end at 561, the one k-point (¼, ¼, ¼) and 0.01 eV of Gaussian smearing. A learned potential proposed each route, and r²SCAN and HSE06 each relaxed its ends and its elastic band, unless a member's note says otherwise. The other hybrids are single points on HSE06's path, and the other functionals on r²SCAN's. Each member has its own lowest route, so the partner atoms can differ, as well as what the series changes. A route has a start and an end. Each is this route's own local minimum, with the reactants or the products side by side, and their lowest form can lie well under it. A site alone was relaxed once from the clean stack's structure, with no search for lower forms. Against 10 measured activation energies of H₂'s reaction with dangling bonds and of the H's loss, with zero-point terms, HSE06 was 0.35 eV off on average (16% of their size). That missed our marks, but beat predicting no change between like cases. The others' mean misses were: HISS 0.36 eV (17%), r²SCAN 0.39 eV (18%). At the Si and Ge of a channel, its barriers counted from H₂ in the gas were on average 0.33 eV too low (21%), and its energies to free an H atom 0.48 eV too high (18%). Some of the measured barriers count from H₂ dissolved in the oxide, which could move that first error by 0.1 eV (6%) either way. Those are all in Si, SiGe, SiC or SiO₂, and no other material's, passivant's or step's energy was checked."}], "members": [{"member": "H that leaves", "note": "The step is H in the O vacancy → the vacancy + H on a nearby anion, in a cell of charge +1. In r²SCAN another route's end, with the products placed otherwise, lies 0.06 eV under this one's, so the barrier from there is that much higher. The two paths differ in whether Zn47–O108, Zn40–O136, Zn47–O139 and Zn60–O253 change, so some of the functionals' spread may come from that.", "HSE06": 1.44, "HISS": 1.75, "r²SCAN": 1.34}, {"member": "H₂", "note": "The step is the O vacancy + H₂ → 2 H on its cations. In r²SCAN another route's end, with the products placed otherwise, lies 0.29 eV under this one's, so the barrier from there is that much higher.", "HSE06": 0.82, "HISS": 0.91, "r²SCAN": 0.76, "r²SCAN+rVV10": 0.76, "RPBE": 0.76}, {"member": "a proton that strips its H", "note": "The step is H in the O vacancy + H on a nearby anion → the vacancy + H₂, in a cell of charge +2. In HSE06 and r²SCAN an atom over 5 Å away moves by over 0.4 Å between the ends, so the energies may include a change in the stack itself. The two paths differ in whether Zn47–O139 changes, so some of the functionals' spread may come from that.", "HSE06": 1.5, "HISS": 1.56, "r²SCAN": 1.56}], "agreement": {"margin": 0.05, "all methods": {"on_each_member's_sign": {"agree": 3, "disagree": 0}, "on_each_pair's_order": {"agree": 2, "disagree": 1}}, "HISS against HSE06": {"on_each_member's_sign": {"agree": 3, "disagree": 0}, "on_each_pair's_order": {"agree": 2, "disagree": 1}, "mean_difference": 0.153, "mean_absolute_difference_as_percent_of_the_mean_size": 12.2, "mean_absolute_difference_in_changes_between_members_as_percent_of_their_mean_size": 36.8}, "r²SCAN against HSE06": {"on_each_member's_sign": {"agree": 3, "disagree": 0}, "on_each_pair's_order": {"agree": 3, "disagree": 0}, "mean_difference": -0.0333, "mean_absolute_difference_as_percent_of_the_mean_size": 5.9, "mean_absolute_difference_in_changes_between_members_as_percent_of_their_mean_size": 23.5}}}, {"quantity": "the reverse barrier, in eV", "methods_and_checks": [{"for": ["H that leaves", "a proton that strips its H"], "about": "Plane-wave PAW DFT, with waves that fade out about a cutoff of 510 eV and end at 561, the one k-point (¼, ¼, ¼) and 0.01 eV of Gaussian smearing. A learned potential proposed each route, and r²SCAN and HSE06 each relaxed its ends and its elastic band, unless a member's note says otherwise. The other hybrids are single points on HSE06's path, and the other functionals on r²SCAN's. Each member has its own lowest route, so the partner atoms can differ, as well as what the series changes. A route has a start and an end. Each is this route's own local minimum, with the reactants or the products side by side, and their lowest form can lie well under it. Against 10 measured activation energies of H₂'s reaction with dangling bonds and of the H's loss, with zero-point terms, HSE06 was 0.35 eV off on average (16% of their size). That missed our marks, but beat predicting no change between like cases. The others' mean misses were: HISS 0.36 eV (17%), r²SCAN 0.39 eV (18%). At the Si and Ge of a channel, its barriers counted from H₂ in the gas were on average 0.33 eV too low (21%), and its energies to free an H atom 0.48 eV too high (18%). Some of the measured barriers count from H₂ dissolved in the oxide, which could move that first error by 0.1 eV (6%) either way. Those are all in Si, SiGe, SiC or SiO₂, and no other material's, passivant's or step's energy was checked."}, {"for": ["H₂"], "about": "Plane-wave PAW DFT, with waves that fade out about a cutoff of 510 eV and end at 561, the one k-point (¼, ¼, ¼) and 0.01 eV of Gaussian smearing. A learned potential proposed each route, and r²SCAN and HSE06 each relaxed its ends and its elastic band, unless a member's note says otherwise. The other hybrids are single points on HSE06's path, and the other functionals on r²SCAN's. Each member has its own lowest route, so the partner atoms can differ, as well as what the series changes. A route has a start and an end. Each is this route's own local minimum, with the reactants or the products side by side, and their lowest form can lie well under it. A site alone was relaxed once from the clean stack's structure, with no search for lower forms. Against 10 measured activation energies of H₂'s reaction with dangling bonds and of the H's loss, with zero-point terms, HSE06 was 0.35 eV off on average (16% of their size). That missed our marks, but beat predicting no change between like cases. The others' mean misses were: HISS 0.36 eV (17%), r²SCAN 0.39 eV (18%). At the Si and Ge of a channel, its barriers counted from H₂ in the gas were on average 0.33 eV too low (21%), and its energies to free an H atom 0.48 eV too high (18%). Some of the measured barriers count from H₂ dissolved in the oxide, which could move that first error by 0.1 eV (6%) either way. Those are all in Si, SiGe, SiC or SiO₂, and no other material's, passivant's or step's energy was checked."}], "members": [{"member": "H that leaves", "note": "The step is H in the O vacancy → the vacancy + H on a nearby anion, in a cell of charge +1. In r²SCAN another route's end, with the products placed otherwise, lies 0.06 eV under this one's, so the barrier from there is that much higher. The two paths differ in whether Zn47–O108, Zn40–O136, Zn47–O139 and Zn60–O253 change, so some of the functionals' spread may come from that.", "HSE06": 1.69, "HISS": 1.77, "r²SCAN": 1.56}, {"member": "H₂", "note": "The step is the O vacancy + H₂ → 2 H on its cations. In r²SCAN another route's end, with the products placed otherwise, lies 0.29 eV under this one's, so the barrier from there is that much higher.", "HSE06": 0.97, "HISS": 1.19, "r²SCAN": 0.88, "r²SCAN+rVV10": 0.86, "RPBE": 0.69}, {"member": "a proton that strips its H", "note": "The step is H in the O vacancy + H on a nearby anion → the vacancy + H₂, in a cell of charge +2. In HSE06 and r²SCAN an atom over 5 Å away moves by over 0.4 Å between the ends, so the energies may include a change in the stack itself. The two paths differ in whether Zn47–O139 changes, so some of the functionals' spread may come from that.", "r²SCAN": 0.75}]}, {"quantity": "the reaction energy, in eV", "methods_and_checks": [{"for": ["H that leaves", "a proton that strips its H"], "about": "Plane-wave PAW DFT, with waves that fade out about a cutoff of 510 eV and end at 561, the one k-point (¼, ¼, ¼) and 0.01 eV of Gaussian smearing. A learned potential proposed each route, and r²SCAN and HSE06 each relaxed its ends and its elastic band, unless a member's note says otherwise. The other hybrids are single points on HSE06's path, and the other functionals on r²SCAN's. Each member has its own lowest route, so the partner atoms can differ, as well as what the series changes. A route has a start and an end. Each is this route's own local minimum, with the reactants or the products side by side, and their lowest form can lie well under it. Against 10 measured activation energies of H₂'s reaction with dangling bonds and of the H's loss, with zero-point terms, HSE06 was 0.35 eV off on average (16% of their size). That missed our marks, but beat predicting no change between like cases. The others' mean misses were: HISS 0.36 eV (17%), r²SCAN 0.39 eV (18%). At the Si and Ge of a channel, its barriers counted from H₂ in the gas were on average 0.33 eV too low (21%), and its energies to free an H atom 0.48 eV too high (18%). Some of the measured barriers count from H₂ dissolved in the oxide, which could move that first error by 0.1 eV (6%) either way. Those are all in Si, SiGe, SiC or SiO₂, and no other material's, passivant's or step's energy was checked."}, {"for": ["H₂"], "about": "Plane-wave PAW DFT, with waves that fade out about a cutoff of 510 eV and end at 561, the one k-point (¼, ¼, ¼) and 0.01 eV of Gaussian smearing. A learned potential proposed each route, and r²SCAN and HSE06 each relaxed its ends and its elastic band, unless a member's note says otherwise. The other hybrids are single points on HSE06's path, and the other functionals on r²SCAN's. Each member has its own lowest route, so the partner atoms can differ, as well as what the series changes. A route has a start and an end. Each is this route's own local minimum, with the reactants or the products side by side, and their lowest form can lie well under it. A site alone was relaxed once from the clean stack's structure, with no search for lower forms. Against 10 measured activation energies of H₂'s reaction with dangling bonds and of the H's loss, with zero-point terms, HSE06 was 0.35 eV off on average (16% of their size). That missed our marks, but beat predicting no change between like cases. The others' mean misses were: HISS 0.36 eV (17%), r²SCAN 0.39 eV (18%). At the Si and Ge of a channel, its barriers counted from H₂ in the gas were on average 0.33 eV too low (21%), and its energies to free an H atom 0.48 eV too high (18%). Some of the measured barriers count from H₂ dissolved in the oxide, which could move that first error by 0.1 eV (6%) either way. Those are all in Si, SiGe, SiC or SiO₂, and no other material's, passivant's or step's energy was checked."}], "members": [{"member": "H that leaves", "note": "The step is H in the O vacancy → the vacancy + H on a nearby anion, in a cell of charge +1. In r²SCAN another route's end, with the products placed otherwise, lies 0.06 eV under this one's, so the barrier from there is that much higher. The two paths differ in whether Zn47–O108, Zn40–O136, Zn47–O139 and Zn60–O253 change, so some of the functionals' spread may come from that.", "HSE06": -0.25, "HISS": -0.02, "r²SCAN": -0.22}, {"member": "H₂", "note": "The step is the O vacancy + H₂ → 2 H on its cations. In r²SCAN another route's end, with the products placed otherwise, lies 0.29 eV under this one's, so the barrier from there is that much higher.", "HSE06": -0.15, "HISS": -0.29, "r²SCAN": -0.12, "r²SCAN+rVV10": -0.1, "RPBE": 0.06}, {"member": "a proton that strips its H", "note": "The step is H in the O vacancy + H on a nearby anion → the vacancy + H₂, in a cell of charge +2. In HSE06 and r²SCAN an atom over 5 Å away moves by over 0.4 Å between the ends, so the energies may include a change in the stack itself. The two paths differ in whether Zn47–O139 changes, so some of the functionals' spread may come from that.", "HSE06": 0.92, "HISS": 0.92, "r²SCAN": 0.82}], "agreement": {"margin": 0.05, "all methods": {"on_each_member's_sign": {"agree": 1, "disagree": 1, "too_close_to_tell": 1}, "on_each_pair's_order": {"agree": 2, "disagree": 1}}, "HISS against HSE06": {"on_each_member's_sign": {"agree": 2, "disagree": 0, "too_close_to_tell": 1}, "on_each_pair's_order": {"agree": 2, "disagree": 1}, "mean_difference": 0.03, "mean_absolute_difference_as_percent_of_the_mean_size": 28.0, "mean_absolute_difference_in_changes_between_members_as_percent_of_their_mean_size": 31.6}, "r²SCAN against HSE06": {"on_each_member's_sign": {"agree": 3, "disagree": 0}, "on_each_pair's_order": {"agree": 3, "disagree": 0}, "mean_difference": -0.0133, "mean_absolute_difference_as_percent_of_the_mean_size": 12.1, "mean_absolute_difference_in_changes_between_members_as_percent_of_their_mean_size": 11.1}}}]}